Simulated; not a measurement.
{"formula": "Ti2Au8Zn", "space_group": "C2/m", "property": "relaxed structure and formation energy", "method": {"name": "r²SCAN", "program": "our DFT code", "known_error": "On alloys and other crystals with few anions or none in our tests, it missed measured formation enthalpies by 0.05 eV per atom and volumes by 1.5% on average. Its competing phases and elements may have used any of our builds. Put on one zero, their energies agreed within 0.13 meV per atom in nine of ten, but about one magnetic run in fifty ended in another state."}, "notes": ["DFT took every step of the relaxation. No distortion of lower symmetry was looked for, except any that an order of spins or orbitals brings, so the crystal may be unstable against one.", "The values with spin–orbit coupling rest on a further run, with no atom moved. All the others leave it out. In our tests on six compounds, our DFT code and VASP differed by 0.01 eV per atom on average in the coupling's effect on the formation energy.", "The hull is built from a list of measured and predicted phases of these elements, in the same method. Most of those were relaxed by a learned potential and then loosely by DFT, which in a few left the potential's cell as it was.", "In our tests the cohesive energies of 22 transition metals missed by 0.4 eV per atom on average, and a compound carries its elements' errors in proportion.", "The states at the Fermi level are averaged over about 0.1 eV.", "A label such as Au1 counts that element's sites, in the structure's order.", "The formation energy is relative to ω-Ti (lower in r²SCAN than its usual form), fcc Au and hcp Zn.", "Our list of phases has no other structure of this formula, so none was compared."], "caution": "Some of these results are doubtful; see the notes after them.", "values": {"formation_energy_eV_per_atom": -0.265, "energy_above_hull_meV_per_atom": 59, "cohesive_energy_eV_per_atom": 3.74, "band_gap_eV": 0.0, "states_at_fermi_level_per_eV_per_atom": 0.43, "unenhanced_sommerfeld_coefficient_mJ_per_K2_per_mol_of_atoms": 1.01, "density_g_per_cm3": 15.33, "volume_Å3_per_atom": 17.1, "magnetic_order": "none", "formation_energy_with_spin_orbit_eV_per_atom": -0.285, "band_gap_with_spin_orbit_eV": 0.0, "states_at_fermi_level_with_spin_orbit_per_eV_per_atom": 0.41, "dimensions_of_bonding": 3, "is_polar": false, "nearest_neighbours_Å": {"Au–Zn": 2.61, "Ti–Au": 2.71, "Au–Au": 2.78}, "neighbours": {"Ti": "11 Au at 2.71 to 3.04 Å", "Au1": "1 Zn at 2.61 Å, 3 Ti (2 at 2.71 and 1 at 2.73 Å) and 6 Au at 2.85 to 2.98 Å", "Au2": "1 Zn at 2.71 Å, 3 Ti (1 at 2.72 and 2 at 3.01 Å) and 8 Au at 2.79 to 3.13 Å", "Au3": "8 Au at 2.79 to 3.13 Å, 3 Ti (2 at 2.81 and 1 at 2.87 Å) and 2 Zn at 2.97 Å", "Au4": "2 Ti at 2.75 and 3.04 Å, 7 Au at 2.78 to 2.87 Å and 2 Zn at 3.09 Å", "Zn": "12 Au at 2.61 to 3.09 Å"}, "shortest_distances_of_other_pairs_Å": {"Ti–Zn": 3.54, "Ti–Ti": 3.64}, "lowest_mixture_of_other_formulas": [{"formula": "TiAu2", "space_group": "Cmcm", "share_of_atoms": 0.409, "formation_energy_eV_per_atom": -0.489, "structure_is_from": "our own calculations"}, {"formula": "Au3Zn", "space_group": "Cmce", "share_of_atoms": 0.364, "formation_energy_eV_per_atom": -0.149, "structure_is_from": "the Materials Project"}, {"formula": "TiAu4", "space_group": "I4/m", "share_of_atoms": 0.227, "formation_energy_eV_per_atom": -0.305, "structure_is_from": "the Materials Project"}], "energy_above_that_mixture_meV_per_atom": 59, "lower_form_from_a_second_start": {"space_group": "C2/m", "cell": {"a": 14.552, "b": 4.099, "c": 6.552, "beta": 107.61}, "sites": [["Ti", "4i", 0.2757, 0, 0.3619], ["Au", "4i", 0.0961, 0, 0.4499], ["Au", "4i", 0.18, 0, 0.9088], ["Au", "4i", 0.3586, 0, 0.8093], ["Au", "4i", 0.4558, 0, 0.2651], ["Zn", "2a", 0, 0, 0]]}}, "structure": {"cell": {"a": 13.705, "b": 4.553, "c": 6.844, "beta": 118.23}, "sites": [["Ti", "4i", 0.2906, 0, 0.3441], ["Au", "4i", 0.1157, 0, 0.4314], ["Au", "4i", 0.167, 0, 0.894], ["Au", "4i", 0.3447, 0, 0.8029], ["Au", "4i", 0.4737, 0, 0.2777], ["Zn", "2a", 0, 0, 0]], "relaxed_in": "r²SCAN", "before_relaxation": {"source": "a calculated one from the Alexandria database", "space_group": "C2/m", "cell": {"a": 13.785, "b": 4.601, "c": 6.997, "beta": 119.4}, "sites": [["Ti", "4i", 0.2881, 0, 0.3453], ["Au", "4i", 0.1132, 0, 0.4329], ["Au", "4i", 0.1715, 0, 0.8945], ["Au", "4i", 0.3483, 0, 0.8009], ["Au", "4i", 0.4698, 0, 0.2774], ["Zn", "2a", 0, 0, 0]]}}, "notes_on_the_results": {"notes": ["Started from a learned potential's guess instead, DFT relaxes the crystal into another form, with space group C2/m and 16.93 Å³ per atom, which is 9 meV per atom lower, and which the energy above the hull doesn't count. That form is antiferromagnetic, with moments of up to 0.77 μB within atomic spheres.", "Neighbours in that form: Ti has 10 Au at 2.79 to 2.91 Å and 2 Ti at 2.98 Å [cuboctahedron]. Au1 has 3 Ti (2 at 2.79 and 1 at 2.84 Å), 1 Zn at 2.86 Å and 8 Au at 2.86 to 3.06 Å [cuboctahedron]. Au2 has 8 Au at 2.84 to 2.93 Å, 1 Zn at 2.86 Å and 3 Ti (1 at 2.87 and 2 at 2.91 Å) [cuboctahedron]. Au3 has 3 Ti (1 at 2.81 and 2 at 2.82 Å), 7 Au (3 at 2.86, 2 at 2.89 and 2 at 2.93 Å) and 2 Zn at 2.90 Å [cuboctahedron]. Au4 has 9 Au at 2.84 to 3.02 Å, 1 Ti at 2.88 Å and 2 Zn at 2.88 Å [cuboctahedron]. Zn has 12 Au (4 at 2.86, 4 at 2.88 and 4 at 2.90 Å) [cuboctahedron]. The shortest Ti–Zn distance is 4.00 Å.", "The other values and the later notes are of the crystal, and not of that form.", "No lower state came from starting with parallel or opposed spins."]}, "run_times": {"relaxation_and_ground_state": ["The learned potential PET-MAD, first guess at the structure, which DFT may not use (11 atoms): 9 s on 4 vCPUs (AMD EPYC).", "Our DFT code, r²SCAN single point, 6 runs (11 atoms): from 9 s (200 k-points, light settings) to 38 s (240 k-points, light settings) on 4 vCPUs, summing to 2.4 min.", "Our DFT code, r²SCAN single point, 24 runs: from 7 s (11 atoms, 192 k-points, spin-polarised, light settings) to 2.4 min (44 atoms, 60 k-points, spin-polarised, light settings) on 16 vCPUs, summing to 12 min.", "Our DFT code, r²SCAN relaxation, 3 runs (11 atoms): from 7 s (80 k-points, 5 steps) to 41 s (225 k-points, spin-polarised, 6 steps) on 16 vCPUs, summing to 60 s.", "Our DFT code, r²SCAN single point, 4 runs (spin-polarised, light settings): from 99 s to 3.2 min (both of those: 22 atoms, 100 k-points) on 16 vCPUs (Intel Xeon), summing to 9.7 min.", "Our DFT code, r²SCAN single point with band energies (11 atoms, 240 k-points, bands at 368 k-points): 17 s on 16 vCPUs (Intel Xeon).", "Our DFT code, r²SCAN single point with density of states (11 atoms, 135 k-points, 1,080-point k-mesh for the density of states): 16 s on 16 vCPUs (Intel Xeon).", "Our DFT code, r²SCAN+SOC single point with density of states (11 atoms, 135 k-points, 1,080-point k-mesh for the density of states): 89 s on 16 vCPUs (Intel Xeon).", "Together these used 6.8 vCPU-hours."]}}